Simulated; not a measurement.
{"formula": "Be2GeSiN4", "space_group": "I-4", "property": "lattice thermal conductivity", "of": {"temperature_K": 600}, "method": {"name": "the phonons' Boltzmann equation with three-phonon, four-phonon and isotope scattering, and wave-like tunnelling between branches, on forces from r²SCAN", "program": "The DFT code, phono3py 4.13 and FourPhonon 1.3, with our own scripts for the force constants", "known_error": "In our test of r²SCAN near 300 K on 44 crystals that are bonded in three dimensions, it lay typically 13% above single crystals' measured values and 50% above polycrystals', and one in ten was off by a factor of 2."}, "notes": ["Ge and Si are ordered here on sites with like surroundings, over which a real sample may mix them at random. The conductivity is the ordered model's. Scattering by disorder is left out, so the disordered alloy's may be several times lower, above all where it mixes unlike masses.", "The conductivity is a mean over directions, for the perfect lattice as it is at 0 K, whether or not that survives to this temperature.", "The force constants were fitted to the forces in 178 randomly displaced supercells, with Born charges found by perturbation theory with r²SCAN.", "The strongest bonds set the cubic forces' share, which says little of a loosely held atom.", "The carriers' medians are weighted by the heat that each mode carries, and that of the free path needn't be the product of the other two. These medians follow whichever modes still carry the heat, so more scattering can raise them.", "Branches are counted from the lowest at each wavevector.", "The phonons' mesh has 1,210 wavevectors, and a listed mode's share of the heat is that of all its equivalent wavevectors together. The modes nearest Γ also stand for the longer waves that the mesh misses, so their shares, and those of the lowest frequencies, depend on the mesh.", "Tunnelling between branches is in the conductivity, and is left out of the shares of the heat and of the medians.", "The grains' walls are taken to scatter every phonon. The values by axis within one grain have the bulk crystal's tunnelling.", "Wavevectors q are in the reciprocal axes of the conventional cell.", "The remaining notes are on the crystal's structure and ground state.", "The gap in r²SCAN is typically 20 to 30% too narrow, by our tests."], "structure": {"cell": {"a": 4.115, "c": 8.267}, "sites": [["Be", "2a", 0, 0, 0], ["Be", "2c", 0, 0.5, 0.25], ["Ge", "2b", 0, 0, 0.5], ["Si", "2d", 0, 0.5, 0.75], ["N", "8g", 0.2377, 0.2441, 0.8704]], "relaxed_in": "r²SCAN", "starting_structure": "a calculated one from the Open Quantum Materials Database"}, "values": {"conductivity_W_per_m_K": 36, "conductivity_by_axis_W_per_m_K": {"a": 34, "b": 34, "c": 41}, "isotopically_pure_conductivity_W_per_m_K": 39, "conductivity_in_100_nm_grains_W_per_m_K": 20, "conductivity_by_axis_within_one_100_nm_grain_W_per_m_K": {"a": 20, "b": 20, "c": 21}, "frequency_below_which_heat_is_carried_in_100_nm_grains_cm-1": {"50%": 186, "90%": 525}, "percent_of_heat_by_the_lowest_three_branches_in_100_nm_grains": 68, "lattice_thermal_diffusivity_mm2_per_s": 9.2, "isochoric_heat_capacity_MJ_per_m3_K": 3.96, "heat_carriers": {"median_free_path_nm": 67, "median_speed_km_per_s": 5.2, "median_lifetime_ps": 11, "percent_of_heat_capacity_that_carries_half_the_heat": 1.1}, "frequency_below_which_heat_is_carried_cm-1": {"50%": 141, "90%": 452}, "percent_of_heat_by_frequency_cm-1": {"0 to 100": 29, "100 to 200": 45, "200 to 300": 6, "300 to 400": 7, "400 to 500": 4, "500 to 600": 4, "over 600": 3}, "percent_of_heat_by_branch": {"1": 40, "2": 18, "3": 23, "4": 2, "5": 3, "6": 2, "7 to 24": 11}, "modes_that_carry_the_most_heat": [{"branch": 1, "at": "q = (1/11, 0, 1/5)", "equivalent_wavevectors": 8, "frequency_cm-1": 57, "speed_km_per_s": 5.2, "lifetime_ps": 170, "percent_of_heat": 8.2}, {"branch": 3, "at": "q = (1/11, 0, 0)", "equivalent_wavevectors": 4, "frequency_cm-1": 68, "speed_km_per_s": 9.1, "lifetime_ps": 63, "percent_of_heat": 5.0}, {"branch": 3, "at": "q = (0, 0, 1/5)", "equivalent_wavevectors": 2, "frequency_cm-1": 78, "speed_km_per_s": 9.5, "lifetime_ps": 69, "percent_of_heat": 3.4}, {"branch": 1, "at": "q = (1/11, 1/11, 0)", "equivalent_wavevectors": 4, "frequency_cm-1": 50, "speed_km_per_s": 4.9, "lifetime_ps": 150, "percent_of_heat": 3.0}, {"branch": 3, "at": "q = (1/11, 0, 1/5)", "equivalent_wavevectors": 8, "frequency_cm-1": 116, "speed_km_per_s": 10.0, "lifetime_ps": 16, "percent_of_heat": 2.9}, {"branch": 2, "at": "q = (1/11, 1/11, 1/5)", "equivalent_wavevectors": 8, "frequency_cm-1": 77, "speed_km_per_s": 6.0, "lifetime_ps": 26, "percent_of_heat": 1.5}, {"branch": 1, "at": "q = (1/11, 0, 2/5)", "equivalent_wavevectors": 8, "frequency_cm-1": 106, "speed_km_per_s": 6.7, "lifetime_ps": 23, "percent_of_heat": 1.4}, {"branch": 1, "at": "q = (1/11, 1/11, 1/5)", "equivalent_wavevectors": 8, "frequency_cm-1": 75, "speed_km_per_s": 5.6, "lifetime_ps": 29, "percent_of_heat": 1.4}], "heat_capacity_weighted_anharmonic_linewidth_percent_of_frequency": 0.58, "cubic_forces_at_classical_thermal_displacements_percent_of_harmonic": 15, "four_phonon_percent_of_heat_carrying_phonons_scattering": 4, "tunnelling_percent_of_conductivity": 1}, "ground_state": {"method": "r²SCAN", "program": "dft", "energy_above_hull_meV_per_atom": 7, "magnetic_order": "none"}, "notes_on_the_results": {"notes": ["The conductivity would be 6% higher without four-phonon scattering, and 1% lower in the relaxation-time approximation.", "Our own correction for the longest sound waves, which phono3py's mesh samples poorly, gives 12% of the conductivity.", "By the fitted force constants, the lowest optical mode at Γ is 338 cm⁻¹, moving the atoms mostly perpendicular to c, with 47% of its kinetic energy on Ge, 25% on Si and 21% on N; and the lowest mode of the waves that double the cell, at q = (1/2, 0, 1/2), is 194 cm⁻¹, with 70% of its kinetic energy on Ge, 16% on N and 12% on Si.", "A separate calculation of its harmonic spectrum, by frozen waves, found no imaginary mode at its own wavevectors."]}, "run_times": {"this_property": ["Drawing of randomly displaced supercells: 2 s on 4 vCPUs (AMD EPYC).", "r²SCAN single point, 182 runs: from 6 s (24 atoms, 18 k-points) to 22 s (40 atoms, 12 k-points) on 4 vCPUs (AMD EPYC), summing to 31 min.", "r²SCAN DFPT permittivity and Born charges with their ground state (8 atoms, 128 k-points, further k-points of its own for the field's response): 10 s on 4 vCPUs (Intel Xeon 6975P-C).", "phono3py and FourPhonon, phonon Boltzmann transport with three-phonon scattering and randomly sampled four-phonon processes, after a fit of force constants to given forces (8 atoms, 1,210 three-phonon q-points): 2.8 min on 16 vCPUs (AMD EPYC).", "Together these used 2.8 vCPU-hours."]}}